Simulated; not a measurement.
{"formula": "Mg2RuIrP2", "space_group": "Ibam", "property": "relaxed structure and formation energy", "method": {"name": "r²SCAN", "program": "dft", "known_error": "On compounds other than oxides and halides in our tests, it missed measured formation enthalpies by 0.06 eV per atom and volumes by 1.6% on average. Its competing phases and elements may have used any of our builds. Put on one zero, their energies agreed within 0.13 meV per atom in nine of ten, but about one magnetic run in fifty ended in another state."}, "notes": ["A learned potential took the relaxation's first steps, and DFT finished it. No distortion of lower symmetry was looked for, except any that an order of spins or orbitals brings, so the crystal may be unstable against one.", "The values with spin–orbit coupling rest on a further run, with no atom moved. All the others leave it out.", "The hull is built from a list of measured and predicted phases of these elements, in the same method. Most of those were relaxed by a learned potential and then loosely by DFT, which in a few left the potential's cell as it was.", "In our tests the cohesive energies of 22 transition metals missed by 0.4 eV per atom on average, and a compound carries its elements' errors in proportion.", "The states at the Fermi level are averaged over about 0.1 eV.", "Our list of phases has no other structure of this formula, so none was compared."], "structure": {"cell": {"a": 5.654, "b": 11.795, "c": 5.648}, "sites": [["Mg", "8j", 0.2458, 0.3343, 0], ["Ru", "4a", 0, 0, 0.25], ["Ir", "4b", 0.5, 0, 0.25], ["P", "8j", 0.2386, 0.1142, 0]], "relaxed_in": "r²SCAN", "before_relaxation": {"source": "a calculated one from the Alexandria database", "space_group": "Ibam", "cell": {"a": 5.69, "b": 11.917, "c": 5.685}, "sites": [["Mg", "8j", 0.2456, 0.3327, 0], ["Ru", "4a", 0, 0, 0.25], ["Ir", "4b", 0.5, 0, 0.25], ["P", "8j", 0.2387, 0.1136, 0]]}}, "values": {"formation_energy_eV_per_atom": -0.598, "energy_above_hull_meV_per_atom": 111, "cohesive_energy_eV_per_atom": 4.53, "band_gap_eV": 0.0, "states_at_fermi_level_per_eV_per_atom": 0.34, "unenhanced_sommerfeld_coefficient_mJ_per_K2_per_mol_of_atoms": 0.79, "density_g_per_cm3": 7.12, "volume_Å3_per_atom": 15.69, "magnetic_order": "none", "formation_energy_with_spin_orbit_eV_per_atom": -0.59, "band_gap_with_spin_orbit_eV": 0.0, "states_at_fermi_level_with_spin_orbit_per_eV_per_atom": 0.32, "dimensions_of_bonding": 3, "is_polar": false, "nearest_neighbours_Å": {"Ru–P": 2.37, "Ir–P": 2.45, "Mg–P": 2.6}, "neighbours": {"Mg": "5 P at 2.60 to 2.93 Å, 2 Ir at 2.78 Å and 2 Ru at 2.81 Å [1 more P at 3.30 Å]", "Ru": "4 P at 2.37 Å, 4 Mg at 2.81 Å, 2 Ru at 2.82 Å and 2 Ir at 2.83 Å [RuP₄ tetrahedron]", "Ir": "4 P at 2.45 Å, 4 Mg at 2.78 Å, 2 Ir at 2.82 Å and 2 Ru at 2.83 Å [IrP₄ tetrahedron, angles 106 to 113°]", "P": "2 Ru at 2.37 Å, 2 Ir at 2.45 Å and 5 Mg at 2.60 to 2.93 Å"}, "shortest_distances_of_other_pairs_Å": {"Mg–Mg": 3.45}, "lowest_mixture_of_other_formulas": [{"formula": "Mg3Ir3P2", "space_group": "Pnma", "share_of_atoms": 0.444, "formation_energy_eV_per_atom": -0.66, "structure_is_by_analogy": true}, {"formula": "MgRu2P2", "space_group": "I4/mmm", "share_of_atoms": 0.417, "formation_energy_eV_per_atom": -0.723, "structure_is_by_analogy": true}, {"formula": "Mg3P2", "space_group": "Ia-3", "share_of_atoms": 0.139, "formation_energy_eV_per_atom": -0.824, "structure_is_from": "the Materials Project"}], "energy_above_that_mixture_meV_per_atom": 111}, "notes_on_the_results": {"notes": ["Through its 5 P, Mg shares edges with 8 Mg, 2 Ru and 2 Ir, and corners with 4 Mg (Mg–P–Mg 155 to 156°), 6 Ru and 6 Ir. Through its 4 P, Ru shares edges with 4 Mg, 2 Ru and 2 Ir, and corners with 12 Mg and 4 Ir. Through its 4 P, Ir shares edges with 4 Mg, 2 Ru and 2 Ir, and corners with 12 Mg and 4 Ru.", "The formation energy is relative to hcp Mg, hcp Ru, fcc Ir and black P (measured enthalpies usually start from red P or else from white P, which lies higher).", "No lower state came from starting with parallel or opposed spins."]}, "run_times": {"relaxation_and_ground_state": ["The learned potential PET-MAD, first guess at the structure, which DFT may not use (12 atoms): 15 s on 4 vCPUs (AMD EPYC).", "r²SCAN single point, 8 runs (12 atoms): from 7 s (240 k-points, light settings) to 33 s (200 k-points, light settings) on 4 vCPUs, summing to 2.0 min.", "r²SCAN single point, 5 runs: from 9 s (12 atoms, 600 k-points) to 21 s (24 atoms, 120 k-points, spin-polarised, light settings) on 16 vCPUs (AMD EPYC), summing to 74 s.", "r²SCAN relaxation, 2 runs (12 atoms): 6 s (200 k-points, 5 steps) and 22 s (600 k-points, 4 steps) on 16 vCPUs.", "r²SCAN single point with band energies (12 atoms, 245 k-points, bands at 195 k-points): 18 s on 16 vCPUs (Intel Xeon).", "r²SCAN single point with density of states (12 atoms, 5×5×5 k-mesh, 10×10×10 k-mesh for the density of states): 6 s on 16 vCPUs (AMD EPYC).", "r²SCAN+SOC single point with density of states (12 atoms, 5×5×5 k-mesh, 10×10×10 k-mesh for the density of states): 23 s on 16 vCPUs (AMD EPYC).", "Together these used 49 vCPU-minutes."]}}